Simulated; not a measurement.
{"formula": "Au2SnF8", "space_group": "P-1", "property": "surface energy and band edges", "of": {"face": "(0 1 -1)", "termination": "F, with F at 0.51 Å and F at 0.70 Å beneath it as cut"}, "method": {"name": "r²SCAN+rVV10 on a slab, with HSE06 for the band edges that are marked so", "program": "dft", "known_error": "In our tests on ten faces, ionisation energies were on average 0.4 eV off in HSE06 and 0.8 in r²SCAN, and up to 1.1 and 1.7 too low (MgO), and seven faces' affinities 0.3 and 0.4 eV off on average, and up to 0.9 and 1.2; the surface energy is untested."}, "notes": ["Layers, chains or molecules can stay where the learned potential left them, with forces under the limit, so the outer atoms' moves are unsure.", "The cut breaks no bond between nearest neighbours.", "The slab is bare and stoichiometric. A learned potential (PET-OMat) chose its cut and starting positions, from which r²SCAN+rVV10 relaxed it, with its middle held. A reconstruction may have been missed.", "The remaining notes are on the crystal's structure and ground state.", "In our tests on compounds of Rh, Ir, Pd, Pt or Au with oxygen or a halogen, the gap in r²SCAN+rVV10 was typically 30 to 50% narrower than HSE06's, which may itself be too wide.", "With spin–orbit coupling a gap in r²SCAN+rVV10 is usually too narrow, so it needn't be nearer the real one than the gap without."], "structure": {"cell": {"a": 5.031, "b": 5.66, "c": 6.013, "alpha": 93.98, "beta": 107.46, "gamma": 104}, "sites": [["Au", "2i", 0.244, 0.6529, 0.582], ["Sn", "1a", 0, 0, 0], ["F", "2i", 0.1958, 0.7604, 0.8882], ["F", "2i", 0.2004, 0.2378, 0.8541], ["F", "2i", 0.3129, 0.5629, 0.2979], ["F", "2i", 0.3356, 0.0833, 0.3023]], "relaxed_in": "r²SCAN+rVV10", "starting_structure": "a calculated one from the Alexandria database", "slab": {"atoms": 55, "thickness_A": 21.3, "surface_cell": {"a": 5.03, "b": 7.54, "gamma": 104.3}}}, "values": {"surface_energy_J_per_m2": 0.19, "cleavage_energy_meV_per_A2": 23.8, "ionisation_energy_eV": 9.14, "electron_affinity_eV": 7.21, "ionisation_energy_hse06_eV": 9.98, "electron_affinity_hse06_eV": 6.87, "gap_at_face_eV": 1.93, "tensile_surface_stress_averaged_over_directions_N_per_m": 0.1, "outer_atoms_move_out_from_slab_middle_A": {"F": -0.03}}, "ground_state": {"method": "r²SCAN+rVV10", "program": "dft", "energy_above_hull_meV_per_atom": 23, "magnetic_order": "none"}, "notes_on_the_results": {"notes": ["The values leave out spin–orbit coupling, which takes the crystal's gap from 1.93 to 1.81 eV, and can move both band edges."]}, "run_times": {"this_property": ["The learned potential PET-OMat, first guess at the structure, which DFT may not use (11 atoms): 10 s on 4 vCPUs (Intel Xeon).", "The learned potential PET-OMat, screening and relaxations of candidate slabs, 2 runs (at most 128 atoms): 2.4 min (1 face) and 6.0 min (15 faces) on 16 vCPUs (AMD EPYC).", "r²SCAN+rVV10 relaxation in a fixed cell, 6 runs (cell with vacuum): from 88 s (55 atoms, 12 k-points, 3 steps) to 6.2 min (55 atoms, 9 k-points, 12 steps) on 16 vCPUs, summing to 19 min.", "r²SCAN+rVV10 single point, 9 runs (cell with vacuum): from 19 s (33 atoms, 6 k-points) to 1.7 min (77 atoms, 12 k-points) on 16 vCPUs, summing to 7.4 min.", "r²SCAN+rVV10 single point, 2 runs (11 atoms): 9 s (96 k-points) and 26 s (72 k-points) on 4 vCPUs.", "r²SCAN+rVV10 single point with band energies, 3 runs (12 k-points, cell with vacuum): from 1.8 min (55 atoms, bands at 29 k-points) to 3.4 min (77 atoms, bands at 20 k-points) on 16 vCPUs, summing to 7.6 min.", "r²SCAN+rVV10 single point with band energies, 2 runs (11 atoms, bands at 1 k-point): 11 s (48 k-points) and 15 s (75 k-points) on 4 vCPUs.", "HSE06 single point with band energies (11 atoms, 75 k-points, bands at 6 k-points): 68 s on 16 vCPUs (AMD EPYC).", "HSE06 single point, 3 runs (cell with vacuum): from 3.0 min (33 atoms, 6 k-points) to 19 min (55 atoms, 4 k-points) on 16 vCPUs, summing to 32 min.", "Together these used 20 vCPU-hours.", "These runs were for 3 cuts of its faces together."]}}